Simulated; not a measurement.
{"formula": "SrZrO3", "space_group": "Pnma", "property": "point defect", "of": {"defect": "Zr vacancy"}, "method": {"name": "HSE06 supercell at one k-point, with the atoms relaxed from where r²SCAN left them after a search in PBEsol, and corrected for its size, with r²SCAN's changes of energy in a larger supercell of 200 atoms", "program": "VASP 6.6.1, with our DFT code for the band gap and the permittivities, and pydefect 0.10.1 for the correction", "known_error": "This sort of defect wasn't checked systematically, but donors' levels deeper than 0.1 eV were 0.3 eV from measured ones on average, and anion vacancies' 0.5 eV; those tests had no larger supercell and no relaxation in the hybrid."}, "notes": ["Charges from +4 to −4 were calculated, in a supercell of 80 atoms whose images lie 11.6 Å apart. There, at one mean-value k-point, away from Γ, VASP relaxed 80 defect structures with PBEsol, and then, with r²SCAN, the best at each charge that the defect held. A relaxation stops, often at its first step in the second functional, once it is predicted to gain under 4 meV more in the first or 8 meV in the second, and that gain is counted. One that runs out of steps may have up to 50 meV left. The size correction (after Kumagai and Oba) uses a static permittivity of 33 to 38 by axis.", "At a charge of −2 or above, the vacancy's holes can bond the anions around it in many ways. So further starting structures brought those anions together, or moved one towards the empty site. The most promising new structures, if any, were also relaxed in r²SCAN, and count where it finds them clearly lower. A still lower one isn't ruled out.", "Each charge's spin was chosen at a k-point that splits degenerate levels, and in PBEsol unless another came close there, so a higher one may be the true one. Only the nearest neighbours are listed, so longer bonds may be left out.", "The remaining notes are on the crystal's structure and ground state.", "The gap in r²SCAN is typically 20 to 30% too narrow, by our tests."], "caution": "Some of these results are doubtful; see the notes after them.", "values": {"host_band_gap_eV": 5.31, "stable_charges": null, "transition_levels": [{"charges": "+4/+3", "above_valence_band_eV": 1.17, "below_conduction_band_eV": 4.14}, {"charges": "+3/0", "above_valence_band_eV": null, "below_conduction_band_eV": null}, {"charges": "0/-4", "above_valence_band_eV": 1.72, "below_conduction_band_eV": 3.59}]}, "structure": {"cell": {"a": 5.839, "b": 8.209, "c": 5.794}, "sites": [["Sr", "4c", 0.0303, 0.25, 0.4933], ["Zr", "4a", 0, 0, 0], ["O", "4c", 0.4814, 0.25, 0.5744], ["O", "8d", 0.2147, 0.5393, 0.7145]], "relaxed_in": "r²SCAN", "starting_structure": "a measured one from the Crystallography Open Database"}, "ground_state": {"method": "r²SCAN", "program": "our DFT code", "energy_above_hull_meV_per_atom": 0, "magnetic_order": "none"}, "notes_on_the_results": {"notes": ["VASP then relaxed the perfect cell and ten of the defect's structures in HSE06, on the same lattice. The perfect cell's atoms moved by up to 0.01 Å, which gained 0.02 eV, and the defect's structures were given the same moves beforehand. The valence-band top is the perfect cell's highest level, moved by r²SCAN's step from its k-point to the true top, and the gap of 5.3 eV is HSE06's by our DFT code.", "The study in r²SCAN has these doubts. The closed shell at a charge of +2 came out unstable beside a stable open one, from whose structure it wasn't started. So a lower form or spin of it may have been missed, and its energy and levels aren't settled. The hybrid started only from its structures, so a level beside a charge of +2 isn't settled here either.", "With r²SCAN, VASP also relaxed the states that are stable or nearly so in a larger supercell, of 200 atoms whose images lie 15.4 Å apart, and corrected them likewise. That changed their energies by +0.30 eV at +4, +0.27 eV at +3, +0.14 eV at +2, +0.12 eV at +1, +0.07 eV at 0, −0.01 eV at −1, −0.01 eV at −2, −0.03 eV at −3 and −0.11 eV at −4. HSE06 wasn't run in that cell, and its energies at those charges are given the same changes.", "As the Fermi level rises through the gap, the defect's charge seems to go from +4 to +3, then 0, then −4. (+4/+3) lies 1.17 eV above the valence-band top and 4.14 eV below the conduction-band bottom. (+3/0) isn't settled, and came out 1.45 eV above the valence-band top and 3.86 eV below the conduction-band bottom. It takes more than one electron at once (negative U), and there the charge +2 lies 0.32 eV higher and +1 lies 0.17 eV higher. (0/−4) lies 1.72 eV above the valence-band top and 3.59 eV below the conduction-band bottom. It takes more than one electron at once (negative U), and there the charge −1 lies 0.23 eV higher, −2 lies 0.59 eV higher and −3 lies 0.54 eV higher.", "Counting from the valence-band top, the study from r²SCAN's energies, in the same gap, has (+4/+3) at 1.26 eV; (+3/0) at 1.41 eV; (0/−4) at 1.67 eV. Not all of that study's levels are settled.", "At a charge of −4, its 6 nearest O (at first 2.10 Å away) move about 0.2 Å outwards. At a charge of 0, one O atom nearby moves 1.9 Å, and then has 2 O at 1.43 Å. At a charge of +3, with one unpaired electron and 93% of the atoms' spin on two O, one O atom nearby moves 1.7 Å, and then has 2 O at 1.44 Å, while one other O atom moves 1.5 Å, and 5 atoms have between them formed 3 O–O bonds of 1.33 to 1.45 Å. At a charge of +4, with two unpaired electrons and 87% of the atoms' spin on four O, one O atom nearby moves 1.7 Å, and then has 2 O at 1.31 to 1.36 Å, while one other O atom moves 1.5 Å, and 5 atoms have between them formed 3 O–O bonds of 1.31 to 1.36 Å.", "At a charge of +2 it can rearrange, but the best such structure that was found misses being stable by 0.32 eV where it comes nearest: one O atom nearby moves 2.1 Å, into the empty site, and then has 2 O at 1.41 Å, while one other O atom moves 1.5 Å, and 4 atoms have between them formed 3 O–O bonds of 1.42 Å.", "The defect's own relaxation in HSE06 gained 0.28 eV at +4, 0.10 eV at +3, 0.06 eV at +2, 0.08 eV at +1, 0.06 eV at 0, 0.12 eV at −1, 0.03 eV at −2, 0.02 eV at −3 and 0.03 eV at −4.", "The following capture's numbers are only for information, and aren't settled, since one of its two states isn't counted as stable. At a charge of 0 the defect can capture an electron from the conduction-band bottom, which frees 3.37 eV. The atoms then rearrange, by 15.4 amu^½ Å in mass-weighted distance, and give 3.62 eV to phonons, which is more than that, so it gives off no light. Of that relaxation, 0.39 eV is the correction for the cell's size, mostly for the ions' polarisation beyond it. The motion and its forces are only those within the cell. An atom moves by 1.5 Å or more, so that distance is too long if a like site lies nearer. By the forces that set off that motion, the phonons' mean energy is 31 meV, and so the Huang–Rhys factor is 116. The two states' parabolas cross 0.00 eV up, which is the classical barrier to capture without light. Any error in HSE06's gap passes into these energies. This capture is at the level (0/−1), 1.95 eV above the valence-band top and 3.37 eV below the conduction-band bottom. That isn't among the levels above, since the state at a charge of −1 misses being stable by 0.23 eV where it comes nearest. In that state, with one unpaired electron and 95% of the atoms' spin on two O, one O atom nearby moves 1.4 Å, and then has 1 O at 1.31 Å.", "HSE06 often makes so wide a gap too narrow, by a few tenths of an eV or, in the widest, by over 2 eV, so levels may lie further from one edge or both than is given, and one just inside the true gap may be missed."]}, "run_times": {"this_property": ["Our DFT code, r²SCAN single point (20 atoms, 36 k-points): 6 s on 4 vCPUs (Intel Xeon 6975P-C).", "Our DFT code, HSE06 single point with band energies (20 atoms, 24 k-points, bands at 7 k-points): 3.4 min on 16 vCPUs (Intel Xeon).", "Our DFT code, r²SCAN single point with band energies (20 atoms, 64 k-points, bands at 4 k-points): 8 s on 4 vCPUs (AMD EPYC 9R45).", "Our DFT code, r²SCAN DFPT Γ-point phonons, permittivity and Born charges with their ground state (20 atoms, 36 k-points, further k-points of its own for the field's response): 36 s on 16 vCPUs (Intel Xeon).", "pydefect, finite-size charge corrections, 101 runs: 1 to 4 s each on 4 vCPUs, summing to 4.0 min.", "Its runs, timed or not, include those on the perfect crystal, and the semilocal search for the defect's structures."]}}